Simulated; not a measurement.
{"formula": "Cu2VO3(PO4)", "space_group": "Cm", "property": "refractive index and optical absorption", "method": {"name": "r²SCAN by independent particles, moved to HSE06's gap, without excitons, local fields, phonons or spin–orbit coupling", "program": "dft", "known_error": "We have no test on magnets, and in our tests on 54 other crystals with direct gaps over 1.2 eV, it missed the refractive index measured below the gap by 3% on average."}, "notes": ["The onsets share the error of HSE06's gap. In our tests on nine magnetic oxides of copper, HSE06's gap was always wider than the measured one, by 1.4 eV on average.", "The remaining notes are on the crystal's structure and ground state.", "r²SCAN can choose the wrong magnetic order, or give one to a crystal that really has none."], "caution": "Some of these results are doubtful; see the notes after them.", "structure": {"cell": {"a": 7.282, "b": 8.116, "c": 4.823, "beta": 112.05}, "sites": [["Cu", "4b", 0, 0.1851, 0], ["V", "2a", 0.3064, 0, 0.5978], ["P", "2a", 0.7028, 0, 0.4132], ["O", "2a", 0.1126, 0, 0.2523], ["O", "2a", 0.5268, 0, 0.5238], ["O", "2a", 0.8929, 0, 0.7058], ["O", "4b", 0.196, 0.3436, 0.2366], ["O", "4b", 0.2968, 0.1659, 0.7964]], "relaxed_in": "r²SCAN", "starting_structure": "a calculated one from the Open Quantum Materials Database"}, "values": {"refractive_index_at_long_wavelengths": 1.97, "electronic_permittivity": 3.9, "refractive_index_at_589_nm": 2.04, "refractive_index_at_589_nm_by_polarisation": {"at 17° from a": 1.85, "at 39° from c": 2.11, "along b": 2.14}, "birefringence_at_long_wavelengths": 0.256, "birefringence_at_589_nm": 0.296, "abbe_number": 19, "onset_of_direct_absorption_at_1_per_μm_eV": 3.66, "onset_above_band_gap_eV": 0.06, "onset_of_direct_absorption_at_10_per_μm_eV": 3.93, "direct_absorption_at_589_nm_per_μm": 0, "efficiency_of_an_ideal_solar_cell_0.5_μm_thick_by_direct_absorption_percent": 0.7}, "ground_state": {"method": "r²SCAN", "program": "dft", "energy_above_hull_meV_per_atom": 8, "magnetic_order": "antiferromagnetic"}, "notes_on_the_results": {"notes": ["Every transition is moved up by 2.21 eV, which makes the least direct gap 3.64 eV, as in HSE06. The band gap in HSE06 is 3.60 eV, and without phonons nothing is absorbed between the two.", "The transition across r²SCAN's least direct gap is weak: its Kane energy 2|p|²/m is 0.02 eV, as a mean over polarisations. No transition at that point up to 3.0 eV higher has a mean Kane energy of 1 eV.", "The polarisations' onsets lie close together: their spread, from where one reaches 1 per μm to where all do, is 0.07 eV.", "Up to 11 eV, the mean ε₂, smoothed, has peaks of 2.8 at 4.1 eV, 1.9 at 4.8 eV, 4.3 at 5.6 eV and 3.8 at 7.2 eV.", "The shift exceeds the gap that it corrects, so the strength of the absorption near the edge is uncertain. Where that absorption is strong, the index is uncertain too, even at long wavelengths. In a magnet one shift for all transitions is crude, and those within an ion's own shell, which colour many such crystals, are missing.", "The remaining notes are on the crystal's structure and ground state.", "The crystal's relaxation moved far from the starting structure.", "Without a U, the gap in r²SCAN of a compound with moments on an open d shell can be several times too narrow."]}, "run_times": {"this_property": ["HSE06 single point with band energies (22 atoms, 36 k-points, bands at 9 k-points, spin-polarised): 2.6 min on 16 vCPUs (AMD EPYC).", "r²SCAN single point with independent-particle optics, 2 runs (22 atoms, 144 k-points, spin-polarised): 55 s (1 k-point for the optics, 38 empty bands) and 20 min (70 empty bands) on 16 vCPUs (AMD EPYC).", "Together these used 6.3 vCPU-hours."]}}